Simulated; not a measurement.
{"formula": "CoIr", "space_group": "R-3m", "property": "magnetic ground state among collinear orders", "method": {"name": "r²SCAN", "program": "dft", "known_error": "On metals of V to Ni other than oxides and halides in our tests, it told rightly whether a magnet has a net moment or is an antiferromagnet in 82 of 96, made strong magnets' net moments 14% too large on average, and gave moments to 13 of 22 that have no magnetic order. Its competing phases and elements may have used any of our builds. Put on one zero, their energies agreed within 0.13 meV per atom in nine of ten, but about one magnetic run in fifty ended in another state."}, "notes": ["The moments are spins alone, and a site's is that within a sphere whose radius is about 0.4 of its atom's shortest bond.", "The values with spin–orbit coupling rest on a further run, with no atom moved and the spins started along c. All the others leave it out.", "r²SCAN puts the magnetic metals Cr, Fe and Co too low in energy beside many of their compounds, so one that has been made can seem unstable, most of all where that element is among its competing phases.", "Plain r²SCAN's moments in the antiferromagnetic metals that we tested were about right where the measured ones are large, but 1 to 2 μB too high where those are about 2 μB or less. Plain r²SCAN also gives moments, small or large, to many metals that have no magnetic order."], "caution": "Some of these results are doubtful; see the notes after them.", "values": {"magnetic_order": "antiferromagnetic", "kind_of_order_is_decided_in_this_method": true, "net_moment_μB_per_formula_unit": 0.0, "site_moments_μB": {"Co": [2.01, -2.01], "Ir": [0.46, -0.46, 0.0]}, "with_spin_orbit": {"sizes_of_spin_moments_μB": {"Co": 1.98, "Ir": {"from": 0.0, "to": 0.42}}}, "without_it_on_the_same_k_points": {"sizes_of_spin_moments_μB": {"Co": 2.01, "Ir": {"from": 0.0, "to": 0.48}}}, "list_of_orders": [{"order": "the ground state's order (spins opposed in none of the Co–Co pairs at 2.65 Å, half at 4.50 Å and none at 4.60 Å)", "energy_meV_per_magnetic_atom": -8.2}, {"order": "spins opposed in none of the Co–Co pairs at 2.65 Å, all at 4.50 Å and none at 4.60 Å", "energy_meV_per_magnetic_atom": -1.8}, {"order": "parallel spins", "energy_meV_per_magnetic_atom": 0}, {"order": "spins opposed in 1/3 of the Co–Co pairs at 2.65 Å, 1/6 at 4.50 Å and 2/3 at 4.60 Å", "energy_meV_per_magnetic_atom": 66}]}, "structure": {"cell": {"a": 2.652, "c": 12.611}, "sites": [["Co", "3a", 0, 0, 0], ["Ir", "3b", 0, 0, 0.5]], "relaxed_in": "r²SCAN", "starting_structure": "a calculated one from the Open Quantum Materials Database"}, "ground_state": {"method": "r²SCAN", "program": "dft", "energy_above_hull_meV_per_atom": 46}, "notes_on_the_results": {"notes": ["By their coarse meshes of k-points, the list's energies can be several meV off.", "Another structure of this formula, one from the Materials Project in space group P-6m2, lies 35 meV per atom below the crystal.", "Spins are parallel out to 2.65 Å, and opposed in half of the Co–Co pairs at 4.47 Å and in none at 4.59 Å. The spins form (001) layers 4.2 Å apart, two up and two down.", "This is the lowest state found from ten collinear starts. The list's distances and energies, per Co, are from rougher runs with fewer k-points, on the structure relaxed from parallel spins. With the two compared states relaxed and with the full k-points, this state lies 12.4 meV per Co below parallel spins. The list leaves out further states, from +103 up.", "In its magnetic order, a distortion shifts atoms by up to 0.01 Å, which is averaged out in the structure that is given."]}}